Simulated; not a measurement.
{"formula": "CaRu3O12", "space_group": "R3c", "property": "surface energy and work function", "of": {"face": "(1 0 -1 1)", "terminations": ["half a plane of O, with O at 0.90 Å, Ru at 1.35 Å, O at 2.19 Å, O at 2.40 Å, O at 2.81 Å, O at 3.47 Å, half a plane of O at 3.87 Å, Ru at 4.07 Å, CaO (out of CaO2) at 4.56 Å and O at 4.77 Å beneath it as cut", "O (out of CaO2), with half a plane of O at 0.68 Å, O at 0.83 Å, Ru at 1.06 Å, O at 2.69 Å, O at 3.12 Å, CaO2 at 3.91 Å, Ru at 4.42 Å, half a plane of O at 4.55 Å and O at 4.70 Å beneath it as cut"]}, "method": {"name": "r²SCAN on a slab", "program": "dft"}, "notes": ["The cut isn't flat, but goes round some atoms.", "The cut breaks 3.9 Ca–O (2.33 Å) bonds per nm², for the two new faces together.", "The slab's two sides differ, so its energy and stress are their means, and any pair of numbers is in the order of the terminations.", "The slab is bare and stoichiometric. A learned potential (PET-OMat) chose its cut and starting positions, from which r²SCAN relaxed it, with its middle held.", "The remaining notes are on the crystal's structure and ground state.", "Without a U, r²SCAN can turn an insulating oxide or halide with moments into a metal.", "r²SCAN can give a metal moments that are too large, or that the real one lacks, and can choose the wrong order."], "caution": "Some of these results are doubtful; see the notes after them.", "values": {"mean_surface_energy_J_per_m2": null, "work_function_eV": null}, "structure": {"cell": {"a": 9.501, "c": 22.873}, "sites": [["Ca", "6a", 0, 0, 0], ["Ru", "18b", 0.0457, 0.3056, 0.3717], ["O", "18b", 0.0398, 0.2067, 0.4357], ["O", "18b", 0.1322, 0.4279, 0.7101], ["O", "18b", 0.161, 0.4873, 0.9824], ["O", "18b", 0.2073, 0.1084, 0.6907]], "relaxed_in": "r²SCAN", "starting_structure": "a calculated one from the Alexandria database", "slab": {"atoms": 64, "thickness_A": 15.5, "surface_cell": {"a": 9.5, "b": 9.39, "gamma": 120.4}}}, "ground_state": {"method": "r²SCAN", "program": "dft", "energy_above_hull_meV_per_atom": 134, "magnetic_order": "ferromagnetic"}, "notes_on_the_results": {"notes": ["More than 3.5 Å below the face, neighbouring atoms move 1.0 Å against each other as the slab relaxes, so it may no longer be a piece of this crystal. So its figures are unreliable, and none is given as a value.", "The remaining notes are on the crystal's structure and ground state.", "The ground state's Fermi level lies about 0.3 eV above a gap of about 2.4 eV, with 4 electrons between them for every 32 atoms."], "on_the_method": {"known_error": "None applies, since it gives no value."}}, "run_times": {"this_property": ["The learned potential PET-OMat, first guess at the structure, which DFT may not use (32 atoms): 15 s on 4 vCPUs (AMD EPYC).", "The learned potential PET-OMat, screening and relaxations of candidate slabs, 4 runs: from 2.8 min (at most 96 atoms, 1 face) to 8.6 min (at most 96 atoms, 8 faces) on 16 vCPUs (AMD EPYC), summing to 24 min.", "r²SCAN relaxation in a fixed cell, 4 runs (spin-polarised, cell with vacuum): from 10 min (64 atoms, 16 k-points, 13 steps) to 28 min (64 atoms, 16 k-points, 28 steps) on 16 vCPUs (AMD EPYC), summing to 80 min.", "r²SCAN single point, 7 runs (spin-polarised): from 5.2 min (64 atoms, 36 k-points, cell with vacuum) to 10 min (96 atoms, 30 k-points, cell with vacuum) on 16 vCPUs (AMD EPYC), summing to 48 min.", "Together these used 41 vCPU-hours.", "These runs were for 4 cuts of its faces together."]}}